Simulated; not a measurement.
{"formula": "Sr3Sc2O6", "space_group": "I4/mmm", "property": "point defect", "of": {"defect": "interstitial O"}, "method": {"name": "r²SCAN supercell at one k-point, searched from several starting structures in PBEsol, corrected for its size, and set against HSE06's band edges", "program": "VASP 6.6.1, with our DFT code for the band edges and the permittivity, and pydefect 0.10.1 for the correction"}, "notes": ["Charges from 0 to −2 were calculated, in a supercell of 99 atoms whose images lie 12.2 Å apart. There, at one mean-value k-point, away from Γ, VASP relaxed ten defect structures with PBEsol, and then, with r²SCAN, the best at each charge that the defect held. A relaxation stops, often at its first step in the second functional, once it is predicted to gain under 4 meV more in the first or 8 meV in the second, and that gain is counted. One that runs out of steps may have up to 50 meV left. The size correction (after Kumagai and Oba) uses a static permittivity of 14 to 30 by axis.", "Only its likeliest places were calculated, so a lower one may have been missed. Only the nearest neighbours are listed, so longer bonds may be left out. HSE06 often makes so wide a gap too narrow, by a few tenths of an eV or, in the widest, by over 2 eV, so levels may lie further from one edge or both than is given, and one just inside the true gap may be missed. The edges' error also passes into the formation energies of charged states, and of those with a shallow or localised carrier.", "The remaining notes are on the crystal's structure and ground state.", "The gap in r²SCAN is typically 20 to 30% too narrow, by our tests."], "caution": "Some of these results are doubtful; see the notes after them.", "values": {"host_band_gap_eV": 4.04, "stable_charges": [0, -2], "further_charges_may_be_stable": true, "transition_levels": [{"charges": "0/-2", "above_valence_band_eV": 1.25, "below_conduction_band_eV": 2.8}], "formation_energy_with_fermi_level_at_valence_band_top_eV": {"0": 0.92, "-2": 3.41}, "formation_energy_with_fermi_level_in_mid_gap_eV": -0.64, "growth_for_these_energies": {"favours_the_defect": "most", "chemical_potentials_from_elements_at_0_K_eV": {"O": -1.1}, "in_equilibrium_with": ["the phases into which the crystal would decompose, in its place", "O₂ gas at 1000 K and 1 bar"]}, "opposite_growth": {"chemical_potentials_from_elements_at_0_K_eV": {"O": -5.95}, "in_equilibrium_with": ["the phases into which the crystal would decompose, in its place", "elemental Sr", "solid SrO from the Materials Project"], "adds_to_formation_energy_eV": 4.85}}, "structure": {"cell": {"a": 4.056, "c": 20.066}, "sites": [["Sr", "2a", 0, 0, 0], ["Sr", "4e", 0, 0, 0.1811], ["Sc", "4e", 0, 0, 0.3986], ["O", "4e", 0, 0, 0.3013], ["O", "8g", 0, 0.5, 0.0826]], "relaxed_in": "r²SCAN", "starting_structure": "a calculated one, made by putting other elements into a structure from the Materials Project or the Crystallography Open Database and relaxing it with the learned potential PET-OMat"}, "ground_state": {"method": "r²SCAN", "program": "our DFT code", "energy_above_hull_meV_per_atom": 35, "magnetic_order": "none"}, "notes_on_the_results": {"notes": ["Aligned by the mean electrostatic potential, HSE06's valence-band top lies 0.74 eV below r²SCAN's, and its conduction-band bottom 0.31 eV above r²SCAN's, whose gap is 3.00 eV with the supercell's settings. Unless it is said below, a deep level stays put while those edges move, so its depth changes by that edge's shift.", "The level (0/−2) is where those two charges cross, but the charge −1 may be stable between them, since not every starting structure settled in the search for a distortion that traps its hole. The charge of 0 may not be stable at all, since the state at a charge of −1 may lie lower.", "At a charge of −2, it has 2 Sc at 1.97 Å and 1 Sr at 2.65 Å. At a charge of 0, it has 1 O at 1.51 Å, and one O atom has moved 0.8 Å away from it.", "These energies put the crystal 35 meV per atom above its competing phases of other formulas, so it is taken as level with them, which narrows the chemical potentials' range or fixes them. From its element at 0 K, whatever else that would form, it costs 1.10 eV less.", "No run was made at a positive charge, since the search stops where PBEsol shows no level of the defect's own for more holes, so such a state isn't ruled out. Not every starting structure settled in the search for a distortion that traps a hole at a charge of −2, so a lower state at a charge of −1 may have been missed.", "These further numbers aren't settled. At a charge of −1 the search for a trapped hole found one that is bound by 1.07 eV, but without the hole that structure relaxes in PBEsol to 0.16 eV below the counted one at −2. The distortion that traps the hole costs 1.25 eV, so that its light would peak at 1.73 eV. With a calculated band mass of 1.3 free-electron masses, a hydrogen-like model would bind the hole at a charge of −1 by roughly 0.13 eV.", "O₂ is taken as no richer than at 1000 K and 1 bar, and all else is at 0 K. With the Fermi level less than 2.34 eV below the conduction-band bottom its energy is below zero, so it would form until it had pushed the Fermi level back."], "on_the_method": {"known_error": "This sort of defect wasn't checked systematically, but donors' levels deeper than 0.1 eV were 0.4 eV from measured ones on average, and anion vacancies' 0.6 eV; formation energies were 0.5 eV off for Schottky and Frenkel pairs, nearly all in halides, and a like calculation of neutral oxygen vacancies was 0.8 eV off."}}, "run_times": {"this_property": ["Our DFT code, r²SCAN single point (11 atoms, 64 k-points): 7 s on 4 vCPUs (AMD EPYC).", "Our DFT code, HSE06 single point with band energies (11 atoms, 49 k-points, bands at 2 k-points): 30 s on 16 vCPUs (AMD EPYC).", "Our DFT code, r²SCAN single point with band energies (11 atoms, 147 k-points, bands at 4 k-points): 10 s on 4 vCPUs (AMD EPYC).", "Our DFT code, r²SCAN DFPT Γ-point phonons, permittivity and Born charges with their ground state (11 atoms, 64 k-points, further k-points of its own for the field's response): 15 s on 16 vCPUs (AMD EPYC).", "pydefect, finite-size charge corrections, 13 runs: 2 to 7 s each on 4 vCPUs, summing to 40 s.", "Its runs, timed or not, include those on the perfect crystal, and any on an element, but not those behind its hull of competing phases."]}}